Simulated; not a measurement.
{"formula": "Tl2Nb3Br9", "space_group": "C2/m", "property": "orbital make-up of the electronic states", "method": {"name": "r²SCAN+rVV10, with Löwdin's projections of the states", "program": "our DFT code", "known_error": "In our tests on 61 crystals, our DFT code and VASP agreed within 0.05 eV on a centre and 1 point on a share nine times in ten, but another choice of orbitals often changes a share by 10 to 60% of itself, and typically moves a centre by 0.1 eV, or by 0.3 for an early metal's d and 0.7 for a metal's p."}, "notes": ["Our DFT code projects the states on free atoms' orbitals, made orthogonal by Löwdin's method, and our own script averages over energy, so counts and shares are approximate.", "A shell's centre is the mean energy of the middle 80% of its filled states, over all its element's atoms, and its marks are the means around their 10% and 90% points. Its count includes its share of the bonds, so a formally empty shell has one too.", "Energies are from the valence-band top, and states are counted down to −17 eV. A shell may have gaps between its marks, so its centre is a mean and needn't be a level. Weight in a distant band can pull a mark far out, and the centre too.", "The shares of the highest filled and the lowest empty state are means over any states that are degenerate with them. Those within 0.3 eV can differ, since a flatter band nearby can outweigh that state.", "The rest of the states lies in shells that aren't named, such as most elements' outer s, or in no orbital, as between the atoms. Most metals' empty p shells aren't projected on, so their neighbours' counts and shares take in part of that weight.", "These states are calculated without spin–orbit coupling, which would split Br 4p and Tl 6p."], "caution": "The crystal's structure or ground state is in some doubt; see the notes after the results.", "values": {"filled_shells": {"Tl 6s": {"electrons_per_atom": 2.0, "centre_eV": -4.79, "lower_mark_eV": -6.2, "upper_mark_eV": -1.6}, "Tl 6p": {"electrons_per_atom": 0.8, "centre_eV": null, "lower_mark_eV": null, "upper_mark_eV": -1.7}, "Nb 4d": {"electrons_per_atom": 4.0, "centre_eV": -2.83, "lower_mark_eV": null, "upper_mark_eV": -0.8}, "Br 4p": {"electrons_per_atom": 5.3, "centre_eV": -3.65, "lower_mark_eV": -5.5, "upper_mark_eV": -1.8}}, "shares_within_0.3_eV_of_the_valence_band_top_percent": {"Nb 4d": 59, "Br 4p": 35, "Tl 6p": 2, "Tl 6s": 1, "the rest": 3}, "shares_within_0.3_eV_of_the_conduction_band_bottom_percent": {"Nb 4d": 78, "Br 4p": 17, "Tl 6p": 2, "the rest": 3}, "shares_of_the_highest_filled_state_percent": {"Nb 4d": 60, "Br 4p": 36, "Tl 6s": 1, "Tl 6p": 1, "the rest": 3}, "shares_of_the_lowest_empty_state_percent": {"Nb 4d": 75, "Br 4p": 18, "Tl 6p": 4, "the rest": 3}}, "structure": {"cell": {"a": 11.175, "b": 16.192, "c": 10, "beta": 117.56}, "sites": [["Tl", "8j", 0.097, 0.1541, 0.3353], ["Nb", "4i", 0.3978, 0, 0.1311], ["Nb", "8j", 0.1304, 0.4092, 0.1392], ["Br", "4g", 0, 0.2767, 0], ["Br", "4i", 0.1752, 0, 0.6578], ["Br", "4i", 0.258, 0, 0.3016], ["Br", "8j", 0.0356, 0.3881, 0.3299], ["Br", "8j", 0.1936, 0.2161, 0.6736], ["Br", "8j", 0.2167, 0.1126, 0.9906]], "relaxed_in": "r²SCAN+rVV10", "starting_structure": "a measured one from the Crystallography Open Database"}, "ground_state": {"method": "r²SCAN+rVV10", "program": "our DFT code", "energy_above_hull_meV_per_atom": 0, "magnetic_order": "none"}, "notes_on_the_results": {"notes": ["Part of Tl 6p lies far down, among the s bands, which pull its lower mark down to −15.6 eV, and can pull its centre too, which comes out at −5.53 eV, so neither is given as a value.", "Part of Nb 4d lies far down, among the s bands, which pull its lower mark down to −7.4 eV, so that isn't given as a value.", "The remaining notes are on the crystal's structure and ground state.", "At its size, the gap in r²SCAN+rVV10 is typically 20 to 40% too narrow, by our tests, and can be under half the real one."]}, "run_times": {"this_property": ["Our DFT code, r²SCAN+rVV10 single point with density of states (28 atoms, 3×3×3 k-mesh, 7×7×7 k-mesh for the density of states): 1.9 min on 16 vCPUs (AMD EPYC)."]}}